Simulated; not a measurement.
{"material": "RhSn on AlP(110)", "family": "metallic compounds on III–V and II–VI semiconductors", "design": {"semiconductor": "AlP", "face": "(110)", "contact": "RhSn"}, "name": "RhSn on AlP(110)", "semiconductor": "AlP", "semiconductor_face": "(110)", "contact": "RhSn", "contact_structure": "relaxed from COD 1538742", "contact_space_group": "P2_13", "spin": "none, so any magnetic order is left out", "terminating_element": null, "segregated_element": null, "method": "Periodic cells of alternating semiconductor and contact, each with two interfaces and its own orientation of the contact, which takes the strain. The learned potential PET-MAD chose each cell's endings and arrangement. Our DFT code then relaxed all but the semiconductor's middle in r²SCAN (PAW, 480 eV). A barrier joins r²SCAN's Fermi level to the bulk's HSE06 band edges through the electrostatic potential in that middle, with spin–orbit coupling in the valence edge. It and the interface energy are means of the cell's two interfaces. The interface energy is against the bulk semiconductor and the strained contact, whose strain energy is the learned potential's, at the chemical potentials given, which are in the middle of any range that is left free, and against the pure element for any added atoms. That with no reservoir has each cell at the potentials that favour it least, of those that the two crystals allow. A relaxation has settled once its forces are under 0.12 eV/Å and the next step promises under 0.03 eV, or once they are under 0.35 eV/Å and two steps have gained under 0.03 eV.", "check_against_measurements": {"summary": "This method failed its comparison with measurements on such contacts. Against 47 published barriers of cleanly laid contacts on III–V crystals, nearly all pure metals and two on an antimony-covered face, it was 0.30 eV off (root mean square), and 0.19 eV too low on average. The difference between two contacts on one crystal was 0.22 eV off, which is worse than the 0.17 eV of predicting none, though the difference between two semiconductors under one metal did beat that. These compounds, the ordered alloys and interface energies are unchecked. So these values are this method's, and aren't known to be a real contact's.", "properties": {}}, "notes": ["every interface is clean and at 0 K; the search lets the outer 3 to 4 Å of each crystal mix, which for a reactive metal can take up most or all of the contact, as that may be only 11 Å thick", "the search is short and can miss the lowest arrangement, and the barriers have no image lowering or band bending", "the k-mesh is shifted to leave out the zone's centre, so states at a band's very edge aren't sampled; a negative barrier means that the Fermi level lies in the band, and its size is rough", "VASP supplied the band edges' small steps from the k-mesh to the true extrema, and the spin–orbit shift"], "electron_barrier_eV": 0.79, "hole_barrier_eV": 1.47, "hse06_band_gap_eV": 2.26, "interface_energy_J_per_m2": 0.95, "interface_energy_with_no_reservoir_J_per_m2": 1.16, "values_are": "means over the cells", "cells_without_a_result": 0, "barrier_standard_error_eV": 0.07, "barrier_standard_error_is": "from the 0.14 eV by which such a contact's cells usually scatter", "chemical_potentials_against_the_elements_eV": {"Al": -0.75, "P": -0.75, "Rh": -0.52, "Sn": -0.52}, "cells": [{"contact_face": "(210)", "contact_strains_percent": [6.2, 0.7], "area_angstrom2": 63.5, "formula": "Al39P38Rh26Sn23", "electron_barrier_eV": 0.84, "hole_barrier_eV": 1.42, "interface_energy_J_per_m2": 0.94, "rough_electron_barriers_at_the_semiconductors_upper_and_lower_faces_from_the_field_in_its_middle_eV": [0.62, 1.06], "k_mesh": [6, 2, 1], "largest_force_eV_per_angstrom": 0.032, "relaxation_settled": true, "thickest_mixed_layer_angstrom": 0.8, "contact_atoms": 49, "contact_atoms_over_3.6_angstrom_from_the_semiconductors": 29, "structure_from_the_learned_potential": {"lattice_angstrom": [[0.0, 5.472, 0.0], [-11.608, 0.0, 0.0], [-0.302, 2.431, 38.341]], "species": ["Rh", "Rh", "Sn", "Sn", "Sn", "Sn", "Rh", "Rh", "Rh", "Rh", "Sn", "Al", "Al", "Al", "Rh", "P", "P", "P", "P", "P", "P", "Al", "Al", "Al", "Al", "Al", "Al", "P", "P", "P", "Al", "P", "Al", "P", "Al", "P", "Al", "P", "Al", "P", "Al", "P", "Al", "P", "Al", "P", "Al", "P", "Al", "P", "Al", "P", "Al", "P", "Al", "P", "Al", "P", "Al", "P", "Al", "P", "Al", "P", "Al", "P", "Al", "P", "Al", "P", "Al", "P", "P", "P", "Al", "P", "Al", "Al", "Al", "Al", "P", "Al", "P", "P", "Al", "P", "P", "Rh", "Al", "Al", "Sn", "Sn", "Rh", "Rh", "Rh", "Rh", "Sn", "Sn", "Sn", "Sn", "Rh", "Rh", "Rh", "Rh", "Sn", "Sn", "Sn", "Sn", "Rh", "Rh", "Rh", "Rh", "Sn", "Sn", "Sn", "Sn", "Rh", "Rh", "Rh", "Rh", "Sn", "Sn", "Sn", "Sn", "Rh", "Rh"], "cartesian_positions_angstrom": [[-7.566, 5.432, -15.632], [-4.67, 4.036, -15.54], [-0.886, 5.717, -15.369], [-9.616, 3.796, -14.991], [-5.171, 0.95, -14.34], [-2.506, 2.853, -14.231], [-10.288, 1.357, -13.997], [-7.082, 2.699, -13.736], [-0.164, 3.997, -13.544], [-2.922, 5.47, -13.465], [-8.102, 0.412, -13.086], [-0.591, 0.756, -12.515], [-9.907, 2.626, -11.828], [-5.601, 2.864, -11.754], [-1.896, 2.635, -11.647], [-3.68, 4.234, -11.63], [-7.821, 3.923, -11.591], [-0.154, 4.006, -11.246], [-5.79, 1.409, -9.815], [-9.663, 1.359, -9.747], [-1.964, 1.472, -9.658], [-7.712, 5.47, -9.688], [-3.834, 5.519, -9.672], [-0.053, 5.577, -9.489], [-5.789, 2.726, -7.802], [-9.653, 2.737, -7.787], [-1.952, 2.774, -7.706], [-7.716, 4.109, -7.758], [-3.886, 4.13, -7.746], [-11.595, 4.095, -7.672], [0.011, 0.02, -5.775], [-1.94, 1.365, -5.797], [-7.732, 0.004, -5.807], [-9.658, 1.383, -5.825], [-3.881, 0.004, -5.802], [-5.806, 1.382, -5.831], [-9.673, 2.736, -3.869], [0.0, 4.104, -3.869], [-5.804, 2.736, -3.869], [-7.738, 4.104, -3.869], [-1.935, 2.736, -3.869], [-3.869, 4.104, -3.869], [-7.738, 0.0, -1.935], [-9.673, 1.368, -1.935], [-3.869, 0.0, -1.935], [-5.804, 1.368, -1.935], [0.0, 0.0, -1.935], [-1.935, 1.368, -1.935], [-5.804, 2.736, 0.0], [-7.738, 4.104, 0.0], [-1.935, 2.736, 0.0], [-3.869, 4.104, 0.0], [-9.673, 2.736, 0.0], [-11.608, 4.104, 0.0], [-3.869, 0.0, 1.935], [-5.804, 1.368, 1.935], [0.0, 0.0, 1.935], [-1.935, 1.368, 1.935], [-7.738, 0.0, 1.935], [-9.673, 1.368, 1.935], [-1.935, 2.736, 3.869], [-3.869, 4.104, 3.869], [-9.673, 2.736, 3.869], [-11.608, 4.104, 3.869], [-5.804, 2.736, 3.869], [-7.738, 4.104, 3.869], [-0.012, 0.008, 5.778], [-1.95, 1.376, 5.824], [-7.735, 0.018, 5.767], [-9.69, 1.349, 5.803], [-3.873, -0.017, 5.837], [-5.782, 1.373, 5.819], [-7.768, 3.977, 7.58], [-11.587, 4.127, 7.717], [-1.926, 2.815, 7.712], [-3.868, 4.152, 7.88], [-5.787, 2.724, 7.771], [-9.71, 2.692, 7.744], [-7.93, 5.228, 9.489], [-11.592, 5.577, 9.569], [-5.981, 1.154, 9.557], [-3.757, 0.209, 9.738], [-1.817, 1.571, 9.682], [-9.623, 1.375, 9.744], [-7.209, 1.854, 11.439], [-8.258, 4.014, 11.517], [-0.206, 4.673, 11.715], [-4.937, 0.822, 11.793], [-1.35, 2.524, 11.898], [-9.836, 1.355, 12.239], [-5.207, 3.651, 12.48], [-2.665, 5.289, 12.8], [-10.107, 3.809, 13.068], [-7.646, 5.601, 13.135], [-0.267, 0.87, 13.502], [-3.092, 2.472, 13.699], [-7.964, 2.679, 14.237], [-5.25, 0.836, 14.429], [-0.712, 3.442, 14.741], [-9.57, 5.438, 15.087], [-5.657, 3.692, 15.274], [-2.775, 5.124, 15.437], [-10.194, 2.431, 15.941], [-7.265, 0.916, 16.162], [-3.388, 2.626, 16.357], [-0.631, 0.754, 16.553], [-7.657, 3.551, 17.12], [-4.904, 5.328, 17.336], [-1.029, 3.677, 17.558], [-9.77, 5.159, 17.699], [-5.491, 2.423, 18.228], [-2.648, 0.928, 18.305], [-10.36, 2.612, 18.573], [-7.58, 0.783, 18.893], [-3.062, 3.494, 19.315], [-0.267, 5.35, 19.524], [-7.997, 3.701, 19.874], [-5.151, 5.143, 19.949], [-0.878, 2.401, 20.386], [-9.619, 0.957, 20.566], [-5.741, 2.624, 20.866], [-2.964, 0.743, 21.081], [-10.058, 3.504, 21.546], [-7.195, 5.315, 21.902], [-3.471, 3.678, 22.072], [-0.53, 5.165, 22.119]]}, "structure_relaxed_in_r2scan": {"lattice_angstrom": [[0.0, 5.472, 0.0], [-11.608, 0.0, 0.0], [-0.21, 2.502, 38.36]], "species": ["Rh", "Rh", "Sn", "Sn", "Sn", "Sn", "Rh", "Rh", "Rh", "Rh", "Sn", "Al", "Al", "Al", "Rh", "P", "P", "P", "P", "P", "P", "Al", "Al", "Al", "Al", "Al", "Al", "P", "P", "P", "Al", "P", "Al", "P", "Al", "P", "Al", "P", "Al", "P", "Al", "P", "Al", "P", "Al", "P", "Al", "P", "Al", "P", "Al", "P", "Al", "P", "Al", "P", "Al", "P", "Al", "P", "Al", "P", "Al", "P", "Al", "P", "Al", "P", "Al", "P", "Al", "P", "P", "P", "Al", "P", "Al", "Al", "Al", "Al", "P", "Al", "P", "P", "Al", "P", "P", "Rh", "Al", "Al", "Sn", "Sn", "Rh", "Rh", "Rh", "Rh", "Sn", "Sn", "Sn", "Sn", "Rh", "Rh", "Rh", "Rh", "Sn", "Sn", "Sn", "Sn", "Rh", "Rh", "Rh", "Rh", "Sn", "Sn", "Sn", "Sn", "Rh", "Rh", "Rh", "Rh", "Sn", "Sn", "Sn", "Sn", "Rh", "Rh"], "cartesian_positions_angstrom": [[-7.596, 5.341, -15.665], [-4.721, 3.958, -15.567], [-0.9, 5.641, -15.394], [-9.66, 3.732, -14.984], [-5.182, 0.883, -14.333], [-2.543, 2.762, -14.234], [-10.361, 1.334, -13.966], [-7.104, 2.684, -13.714], [-0.2, 3.964, -13.552], [-2.937, 5.359, -13.473], [-8.133, 0.383, -13.149], [-0.697, 0.702, -12.501], [-9.911, 2.62, -11.814], [-5.609, 2.807, -11.758], [-1.919, 2.664, -11.66], [-3.752, 4.251, -11.602], [-7.831, 3.915, -11.612], [-0.141, 3.998, -11.247], [-5.772, 1.408, -9.799], [-9.633, 1.353, -9.752], [-1.942, 1.493, -9.65], [-7.682, 5.451, -9.717], [-3.812, 5.528, -9.648], [-0.033, 5.594, -9.512], [-5.78, 2.733, -7.799], [-9.638, 2.737, -7.797], [-1.941, 2.789, -7.705], [-7.706, 4.113, -7.768], [-3.877, 4.139, -7.725], [-11.58, 4.106, -7.685], [0.022, 0.022, -5.782], [-1.928, 1.372, -5.795], [-7.724, 0.001, -5.816], [-9.651, 1.386, -5.826], [-3.874, 0.015, -5.795], [-5.801, 1.386, -5.827], [-9.673, 2.736, -3.869], [0.0, 4.104, -3.869], [-5.804, 2.736, -3.869], [-7.738, 4.104, -3.869], [-1.935, 2.736, -3.869], [-3.869, 4.104, -3.869], [-7.738, 0.0, -1.935], [-9.673, 1.368, -1.935], [-3.869, 0.0, -1.935], [-5.804, 1.368, -1.935], [0.0, 0.0, -1.935], [-1.935, 1.368, -1.935], [-5.804, 2.736, 0.0], [-7.738, 4.104, 0.0], [-1.935, 2.736, 0.0], [-3.869, 4.104, 0.0], [-9.673, 2.736, 0.0], [-11.608, 4.104, 0.0], [-3.869, 0.0, 1.935], [-5.804, 1.368, 1.935], [0.0, 0.0, 1.935], [-1.935, 1.368, 1.935], [-7.738, 0.0, 1.935], [-9.673, 1.368, 1.935], [-1.935, 2.736, 3.869], [-3.869, 4.104, 3.869], [-9.673, 2.736, 3.869], [-11.608, 4.104, 3.869], [-5.804, 2.736, 3.869], [-7.738, 4.104, 3.869], [-0.014, 0.013, 5.779], [-1.957, 1.38, 5.823], [-7.742, 0.022, 5.767], [-9.694, 1.358, 5.808], [-3.881, -0.016, 5.842], [-5.791, 1.376, 5.814], [-7.775, 3.986, 7.575], [-11.599, 4.122, 7.703], [-1.942, 2.812, 7.72], [-3.88, 4.161, 7.881], [-5.792, 2.731, 7.766], [-9.716, 2.699, 7.758], [-7.949, 5.274, 9.462], [-11.604, 5.551, 9.562], [-5.992, 1.165, 9.537], [-3.8, 0.196, 9.777], [-1.842, 1.532, 9.665], [-9.654, 1.394, 9.76], [-7.253, 1.923, 11.396], [-8.269, 4.072, 11.473], [-0.234, 4.57, 11.674], [-5.029, 0.779, 11.829], [-1.37, 2.453, 11.859], [-9.874, 1.413, 12.289], [-5.185, 3.6, 12.469], [-2.721, 5.236, 12.821], [-10.032, 3.992, 13.025], [-7.658, 5.661, 13.116], [-0.322, 0.747, 13.465], [-3.076, 2.434, 13.674], [-7.962, 2.695, 14.256], [-5.25, 0.826, 14.476], [-0.707, 3.442, 14.706], [-9.561, 5.453, 15.145], [-5.607, 3.678, 15.26], [-2.778, 5.147, 15.465], [-10.204, 2.458, 15.918], [-7.275, 0.906, 16.218], [-3.353, 2.598, 16.341], [-0.629, 0.76, 16.595], [-7.627, 3.58, 17.119], [-4.908, 5.316, 17.373], [-0.999, 3.648, 17.54], [-9.769, 5.151, 17.748], [-5.469, 2.452, 18.218], [-2.664, 0.926, 18.347], [-10.325, 2.581, 18.561], [-7.554, 0.79, 18.944], [-3.026, 3.504, 19.308], [-0.261, 5.317, 19.553], [-7.936, 3.682, 19.879], [-5.114, 5.136, 19.987], [-0.841, 2.4, 20.376], [-9.62, 0.949, 20.592], [-5.677, 2.612, 20.866], [-2.924, 0.747, 21.117], [-9.998, 3.519, 21.556], [-7.156, 5.292, 21.934], [-3.393, 3.656, 22.071], [-0.49, 5.172, 22.161]]}}, {"contact_face": "(210)", "contact_strains_percent": [6.2, 0.7], "area_angstrom2": 63.5, "formula": "Al39P39Rh26Sn24", "electron_barrier_eV": 0.77, "hole_barrier_eV": 1.49, "interface_energy_J_per_m2": 1.06, "rough_electron_barriers_at_the_semiconductors_upper_and_lower_faces_from_the_field_in_its_middle_eV": [0.72, 0.82], "k_mesh": [6, 2, 1], "largest_force_eV_per_angstrom": 0.049, "relaxation_settled": true, "thickest_mixed_layer_angstrom": 1.2, "contact_atoms": 50, "contact_atoms_over_3.6_angstrom_from_the_semiconductors": 30, "structure_from_the_learned_potential": {"lattice_angstrom": [[0.0, 5.472, 0.0], [-11.608, 0.0, 0.0], [5.165, 2.607, 38.772]], "species": ["Rh", "Rh", "Sn", "Sn", "Sn", "Sn", "Rh", "Rh", "Rh", "Rh", "Sn", "Sn", "Al", "Al", "P", "P", "Al", "P", "P", "P", "Al", "P", "Al", "Al", "Al", "Al", "Al", "P", "P", "P", "Al", "P", "Al", "P", "Al", "P", "Al", "P", "Al", "P", "Al", "P", "Al", "P", "Al", "P", "Al", "P", "Al", "P", "Al", "P", "Al", "P", "Al", "P", "Al", "P", "Al", "P", "Al", "P", "Al", "P", "Al", "P", "Al", "P", "Al", "P", "Al", "P", "P", "P", "P", "Al", "Al", "Al", "Al", "Al", "P", "P", "P", "Al", "P", "Rh", "P", "Al", "Rh", "Al", "P", "Al", "Sn", "Sn", "Rh", "Rh", "Rh", "Rh", "Sn", "Sn", "Sn", "Sn", "Rh", "Rh", "Rh", "Rh", "Sn", "Sn", "Sn", "Sn", "Rh", "Rh", "Rh", "Rh", "Sn", "Sn", "Sn", "Sn", "Rh", "Rh", "Rh", "Rh", "Sn", "Sn", "Sn", "Sn", "Rh", "Rh"], "cartesian_positions_angstrom": [[-6.087, 4.25, -15.774], [-8.965, 0.235, -15.627], [-1.289, 3.979, -15.298], [-4.026, 0.51, -15.026], [-8.518, 3.082, -14.795], [-11.351, 1.413, -14.246], [-6.431, 1.455, -14.1], [-10.675, 4.124, -13.635], [-3.613, 2.808, -13.427], [-1.88, 5.592, -13.284], [-5.947, 4.067, -13.17], [-8.656, 0.46, -12.877], [-4.958, 1.259, -12.095], [-1.889, 2.262, -11.8], [-3.551, 4.635, -11.895], [-0.444, 4.22, -11.766], [-9.662, 2.818, -11.748], [-7.698, 4.061, -11.328], [-5.708, 1.36, -9.779], [-9.75, 1.43, -9.737], [-0.06, 5.461, -9.722], [-1.958, 1.383, -9.6], [-3.803, 5.401, -9.602], [-7.711, 5.593, -9.581], [-5.792, 2.744, -7.809], [-9.694, 2.751, -7.753], [-1.906, 2.743, -7.695], [0.004, 4.131, -7.752], [-7.741, 4.118, -7.728], [-3.853, 4.064, -7.694], [0.012, 0.007, -5.798], [-1.927, 1.358, -5.788], [-7.734, 0.002, -5.789], [-9.666, 1.376, -5.816], [-3.879, 0.014, -5.792], [-5.81, 1.384, -5.843], [-9.673, 2.736, -3.869], [0.0, 4.104, -3.869], [-5.804, 2.736, -3.869], [-7.738, 4.104, -3.869], [-1.935, 2.736, -3.869], [-3.869, 4.104, -3.869], [-7.738, 0.0, -1.935], [-9.673, 1.368, -1.935], [-3.869, 0.0, -1.935], [-5.804, 1.368, -1.935], [0.0, 0.0, -1.935], [-1.935, 1.368, -1.935], [-5.804, 2.736, 0.0], [-7.738, 4.104, 0.0], [-1.935, 2.736, 0.0], [-3.869, 4.104, 0.0], [-9.673, 2.736, 0.0], [-11.608, 4.104, 0.0], [-3.869, 0.0, 1.935], [-5.804, 1.368, 1.935], [0.0, 0.0, 1.935], [-1.935, 1.368, 1.935], [-7.738, 0.0, 1.935], [-9.673, 1.368, 1.935], [-1.935, 2.736, 3.869], [-3.869, 4.104, 3.869], [-9.673, 2.736, 3.869], [-11.608, 4.104, 3.869], [-5.804, 2.736, 3.869], [-7.738, 4.104, 3.869], [0.002, -0.018, 5.815], [-1.92, 1.376, 5.82], [-7.75, -0.017, 5.83], [-9.672, 1.354, 5.809], [-3.866, 0.046, 5.736], [-5.827, 1.361, 5.819], [-3.895, 4.123, 7.598], [-11.585, 4.051, 7.751], [-7.749, 4.1, 7.811], [-5.822, 2.749, 7.732], [-1.948, 2.765, 7.749], [-9.645, 2.686, 7.761], [-3.892, 5.464, 9.508], [-11.524, 5.495, 9.6], [-1.917, 1.31, 9.634], [-9.549, 1.313, 9.687], [-5.464, 1.784, 9.859], [-7.846, 5.1, 9.988], [-4.465, 3.463, 10.868], [-5.8, 5.426, 11.362], [-11.482, 4.186, 11.734], [-2.34, 2.84, 11.728], [-1.162, 0.688, 11.826], [-10.522, 1.944, 11.801], [-9.177, 4.137, 11.904], [-7.758, 0.944, 12.44], [-3.589, 0.285, 12.942], [-6.361, 3.676, 13.192], [-10.168, 5.563, 13.436], [-1.467, 4.088, 13.629], [-8.792, 2.746, 13.66], [-5.748, 1.296, 14.125], [-0.827, 1.312, 14.384], [-3.647, 2.988, 14.742], [-8.109, 0.261, 15.195], [-10.914, 3.86, 15.361], [-3.179, 0.13, 15.672], [-6.021, 4.068, 15.804], [-10.24, 1.423, 16.23], [-1.578, 2.865, 16.423], [-5.447, 1.156, 16.734], [-8.208, 3.018, 16.939], [-1.127, 0.268, 17.353], [-3.918, 3.917, 17.676], [-7.8, 5.557, 17.933], [-10.642, 4.12, 17.988], [-3.314, 1.367, 18.512], [-6.186, 2.833, 18.692], [-10.062, 1.175, 18.895], [-1.204, 3.007, 19.136], [-5.786, 0.253, 19.673], [-8.537, 3.896, 19.929], [-0.805, 5.6, 20.123], [-3.679, 4.079, 20.287], [-7.962, 1.366, 20.831], [-10.796, 2.845, 20.9], [-3.089, 1.19, 21.113], [-5.877, 2.987, 21.492], [-10.387, 0.31, 21.884], [-1.536, 3.877, 22.049], [-5.456, 5.551, 22.365], [-8.357, 4.148, 22.575]]}, "structure_relaxed_in_r2scan": {"lattice_angstrom": [[0.0, 5.472, 0.0], [-11.608, 0.0, 0.0], [5.046, 2.588, 38.804]], "species": ["Rh", "Rh", "Sn", "Sn", "Sn", "Sn", "Rh", "Rh", "Rh", "Rh", "Sn", "Sn", "Al", "Al", "P", "P", "Al", "P", "P", "P", "Al", "P", "Al", "Al", "Al", "Al", "Al", "P", "P", "P", "Al", "P", "Al", "P", "Al", "P", "Al", "P", "Al", "P", "Al", "P", "Al", "P", "Al", "P", "Al", "P", "Al", "P", "Al", "P", "Al", "P", "Al", "P", "Al", "P", "Al", "P", "Al", "P", "Al", "P", "Al", "P", "Al", "P", "Al", "P", "Al", "P", "P", "P", "P", "Al", "Al", "Al", "Al", "Al", "P", "P", "P", "Al", "P", "Rh", "P", "Al", "Rh", "Al", "P", "Al", "Sn", "Sn", "Rh", "Rh", "Rh", "Rh", "Sn", "Sn", "Sn", "Sn", "Rh", "Rh", "Rh", "Rh", "Sn", "Sn", "Sn", "Sn", "Rh", "Rh", "Rh", "Rh", "Sn", "Sn", "Sn", "Sn", "Rh", "Rh", "Rh", "Rh", "Sn", "Sn", "Sn", "Sn", "Rh", "Rh"], "cartesian_positions_angstrom": [[-6.014, 4.249, -15.82], [-8.869, 0.206, -15.655], [-1.284, 4.01, -15.335], [-3.983, 0.521, -15.032], [-8.509, 3.083, -14.84], [-11.335, 1.428, -14.193], [-6.437, 1.448, -14.11], [-10.704, 4.127, -13.618], [-3.664, 2.846, -13.43], [-1.868, 5.574, -13.268], [-5.964, 4.105, -13.209], [-8.653, 0.507, -12.917], [-4.978, 1.274, -12.098], [-1.937, 2.286, -11.793], [-3.559, 4.655, -11.879], [-0.462, 4.215, -11.748], [-9.703, 2.779, -11.717], [-7.767, 4.086, -11.394], [-5.723, 1.352, -9.777], [-9.772, 1.419, -9.718], [-0.08, 5.453, -9.718], [-1.977, 1.375, -9.601], [-3.822, 5.391, -9.6], [-7.733, 5.58, -9.602], [-5.796, 2.739, -7.818], [-9.703, 2.749, -7.75], [-1.914, 2.734, -7.697], [-0.006, 4.124, -7.749], [-7.747, 4.109, -7.742], [-3.859, 4.059, -7.69], [0.006, 0.004, -5.804], [-1.933, 1.355, -5.782], [-7.736, -0.005, -5.802], [-9.668, 1.373, -5.813], [-3.885, 0.011, -5.797], [-5.816, 1.384, -5.844], [-9.673, 2.736, -3.869], [0.0, 4.104, -3.869], [-5.804, 2.736, -3.869], [-7.738, 4.104, -3.869], [-1.935, 2.736, -3.869], [-3.869, 4.104, -3.869], [-7.738, 0.0, -1.935], [-9.673, 1.368, -1.935], [-3.869, 0.0, -1.935], [-5.804, 1.368, -1.935], [0.0, 0.0, -1.935], [-1.935, 1.368, -1.935], [-5.804, 2.736, 0.0], [-7.738, 4.104, 0.0], [-1.935, 2.736, 0.0], [-3.869, 4.104, 0.0], [-9.673, 2.736, 0.0], [-11.608, 4.104, 0.0], [-3.869, 0.0, 1.935], [-5.804, 1.368, 1.935], [0.0, 0.0, 1.935], [-1.935, 1.368, 1.935], [-7.738, 0.0, 1.935], [-9.673, 1.368, 1.935], [-1.935, 2.736, 3.869], [-3.869, 4.104, 3.869], [-9.673, 2.736, 3.869], [-11.608, 4.104, 3.869], [-5.804, 2.736, 3.869], [-7.738, 4.104, 3.869], [0.005, -0.015, 5.821], [-1.916, 1.38, 5.817], [-7.753, -0.008, 5.827], [-9.674, 1.366, 5.809], [-3.858, 0.043, 5.744], [-5.821, 1.362, 5.805], [-3.87, 4.12, 7.609], [-11.582, 4.058, 7.758], [-7.735, 4.112, 7.796], [-5.804, 2.764, 7.705], [-1.927, 2.754, 7.758], [-9.635, 2.699, 7.767], [-3.924, 5.474, 9.517], [-11.542, 5.478, 9.632], [-1.944, 1.32, 9.654], [-9.568, 1.298, 9.663], [-5.528, 1.781, 9.835], [-7.806, 5.16, 9.949], [-4.52, 3.452, 10.86], [-5.747, 5.438, 11.326], [-11.484, 4.181, 11.825], [-2.407, 2.812, 11.751], [-1.132, 0.696, 11.796], [-10.408, 1.996, 11.793], [-9.019, 4.152, 11.868], [-7.716, 0.947, 12.489], [-3.556, 0.257, 12.97], [-6.273, 3.699, 13.223], [-10.122, 5.56, 13.369], [-1.459, 4.096, 13.614], [-8.694, 2.803, 13.697], [-5.723, 1.265, 14.128], [-0.793, 1.347, 14.36], [-3.608, 2.932, 14.794], [-8.099, 0.257, 15.206], [-10.846, 3.902, 15.364], [-3.221, 0.074, 15.709], [-6.043, 4.028, 15.847], [-10.244, 1.425, 16.22], [-1.498, 2.883, 16.434], [-5.47, 1.15, 16.745], [-8.21, 2.999, 16.991], [-1.13, 0.257, 17.316], [-3.908, 3.909, 17.722], [-7.846, 5.568, 17.947], [-10.654, 4.106, 18.027], [-3.324, 1.348, 18.508], [-6.17, 2.826, 18.75], [-10.102, 1.191, 18.886], [-1.211, 2.981, 19.156], [-5.817, 0.226, 19.678], [-8.545, 3.911, 19.964], [-0.86, 5.588, 20.086], [-3.72, 4.074, 20.338], [-7.999, 1.346, 20.818], [-10.8, 2.858, 20.92], [-3.125, 1.192, 21.1], [-5.921, 2.968, 21.533], [-10.449, 0.282, 21.855], [-1.559, 3.893, 22.066], [-5.584, 5.535, 22.405], [-8.414, 4.136, 22.617]]}}, {"contact_face": "(110)", "contact_strains_percent": [6.2, 6.2], "area_angstrom2": 42.3, "formula": "Al28P28Rh16Sn12", "electron_barrier_eV": 0.81, "hole_barrier_eV": 1.45, "interface_energy_J_per_m2": 0.73, "k_mesh": [6, 4, 1], "largest_force_eV_per_angstrom": 0.074, "relaxation_settled": true, "thickest_mixed_layer_angstrom": 0.7, "contact_atoms": 28, "contact_atoms_over_3.6_angstrom_from_the_semiconductors": 14, "structure_from_the_learned_potential": {"lattice_angstrom": [[0.0, 5.472, 0.0], [-7.738, 0.0, 0.0], [0.059, 0.657, 38.464]], "species": ["Sn", "Sn", "Sn", "Rh", "Rh", "P", "Rh", "Al", "Al", "Rh", "P", "P", "P", "Al", "Al", "Al", "Al", "P", "P", "Al", "P", "Al", "P", "Al", "P", "Al", "P", "Al", "P", "Al", "P", "Al", "P", "Al", "P", "Al", "P", "Al", "P", "Al", "P", "Al", "P", "Al", "P", "Al", "P", "P", "P", "Al", "Al", "Al", "Al", "P", "P", "P", "Al", "P", "Al", "Al", "Al", "P", "P", "Rh", "Rh", "Rh", "Rh", "Sn", "Sn", "Sn", "Rh", "Sn", "Rh", "Rh", "Rh", "Sn", "Sn", "Sn", "Sn", "Rh", "Rh", "Rh", "Rh", "Sn"], "cartesian_positions_angstrom": [[-0.071, 2.412, -15.063], [-1.863, 5.014, -14.588], [-5.211, 0.466, -14.044], [-3.014, 1.98, -13.93], [-7.666, 0.745, -13.118], [-3.753, 3.435, -12.456], [-2.402, 5.113, -11.924], [-1.442, 2.376, -11.885], [-6.377, 2.373, -11.776], [-5.373, 4.691, -11.725], [-0.072, 4.418, -11.535], [-1.92, 1.422, -9.731], [-5.795, 1.38, -9.688], [-3.847, 5.475, -9.782], [-0.002, 5.517, -9.486], [-5.769, 2.756, -7.736], [-1.964, 2.753, -7.746], [-3.862, 4.148, -7.798], [0.002, 4.062, -7.669], [-3.865, -0.003, -5.811], [-5.792, 1.371, -5.812], [0.002, 0.011, -5.78], [-1.939, 1.371, -5.818], [-1.935, 2.736, -3.869], [-3.869, 4.104, -3.869], [-5.804, 2.736, -3.869], [0.0, 4.104, -3.869], [0.0, 0.0, -1.935], [-1.935, 1.368, -1.935], [-3.869, 0.0, -1.935], [-5.804, 1.368, -1.935], [-5.804, 2.736, 0.0], [0.0, 4.104, 0.0], [-1.935, 2.736, 0.0], [-3.869, 4.104, 0.0], [-3.869, 0.0, 1.935], [-5.804, 1.368, 1.935], [0.0, 0.0, 1.935], [-1.935, 1.368, 1.935], [-1.935, 2.736, 3.869], [-3.869, 4.104, 3.869], [-5.804, 2.736, 3.869], [0.0, 4.104, 3.869], [-0.002, -0.004, 5.804], [-1.936, 1.364, 5.8], [-3.873, -0.001, 5.794], [-5.808, 1.365, 5.817], [-3.878, 4.094, 7.723], [-7.74, 4.096, 7.746], [-1.937, 2.726, 7.734], [-5.814, 2.735, 7.755], [-3.911, 5.488, 9.625], [-7.701, 5.453, 9.683], [-1.926, 1.311, 9.651], [-5.818, 1.402, 9.733], [-3.937, 4.085, 11.513], [-1.974, 2.795, 11.464], [-7.736, 4.12, 11.671], [-5.834, 2.645, 11.777], [-3.126, 5.211, 13.374], [-0.309, 5.354, 13.724], [-1.965, 1.95, 13.651], [-5.535, 1.072, 13.763], [-7.402, 2.419, 13.89], [-1.924, 3.924, 15.044], [-3.698, 1.282, 15.155], [-6.455, 5.517, 15.659], [-4.405, 3.816, 15.87], [-7.541, 2.969, 16.437], [-1.678, 0.286, 16.92], [-2.601, 2.7, 17.65], [-4.905, 1.125, 17.609], [-5.764, 3.999, 18.312], [-7.483, 1.251, 18.492], [-2.884, 5.466, 19.326], [-0.603, 3.844, 19.327], [-3.826, 2.968, 19.954], [-5.653, 0.243, 20.384], [-1.13, 1.135, 20.99], [-6.56, 2.75, 21.021], [-1.965, 3.965, 21.824], [-3.71, 1.196, 22.028], [-6.842, 5.436, 22.696], [-4.524, 3.889, 22.755]]}, "structure_relaxed_in_r2scan": {"lattice_angstrom": [[0.0, 5.472, 0.0], [-7.738, 0.0, 0.0], [-0.01, 0.615, 38.545]], "species": ["Sn", "Sn", "Sn", "Rh", "Rh", "P", "Rh", "Al", "Al", "Rh", "P", "P", "P", "Al", "Al", "Al", "Al", "P", "P", "Al", "P", "Al", "P", "Al", "P", "Al", "P", "Al", "P", "Al", "P", "Al", "P", "Al", "P", "Al", "P", "Al", "P", "Al", "P", "Al", "P", "Al", "P", "Al", "P", "P", "P", "Al", "Al", "Al", "Al", "P", "P", "P", "Al", "P", "Al", "Al", "Al", "P", "P", "Rh", "Rh", "Rh", "Rh", "Sn", "Sn", "Sn", "Rh", "Sn", "Rh", "Rh", "Rh", "Sn", "Sn", "Sn", "Sn", "Rh", "Rh", "Rh", "Rh", "Sn"], "cartesian_positions_angstrom": [[-0.013, 2.417, -15.119], [-1.834, 5.074, -14.653], [-5.244, 0.495, -14.059], [-3.072, 1.952, -13.91], [-7.682, 0.793, -13.128], [-3.774, 3.47, -12.492], [-2.387, 5.095, -11.968], [-1.459, 2.404, -11.852], [-6.4, 2.392, -11.729], [-5.399, 4.722, -11.749], [-0.079, 4.435, -11.515], [-1.931, 1.412, -9.711], [-5.801, 1.344, -9.672], [-3.829, 5.417, -9.843], [-0.018, 5.515, -9.464], [-5.759, 2.737, -7.746], [-1.966, 2.746, -7.747], [-3.862, 4.141, -7.814], [0.006, 4.049, -7.66], [-3.864, -0.008, -5.826], [-5.789, 1.369, -5.809], [0.005, 0.009, -5.784], [-1.94, 1.369, -5.815], [-1.935, 2.736, -3.869], [-3.869, 4.104, -3.869], [-5.804, 2.736, -3.869], [0.0, 4.104, -3.869], [0.0, 0.0, -1.935], [-1.935, 1.368, -1.935], [-3.869, 0.0, -1.935], [-5.804, 1.368, -1.935], [-5.804, 2.736, 0.0], [0.0, 4.104, 0.0], [-1.935, 2.736, 0.0], [-3.869, 4.104, 0.0], [-3.869, 0.0, 1.935], [-5.804, 1.368, 1.935], [0.0, 0.0, 1.935], [-1.935, 1.368, 1.935], [-1.935, 2.736, 3.869], [-3.869, 4.104, 3.869], [-5.804, 2.736, 3.869], [0.0, 4.104, 3.869], [0.0, 0.004, 5.807], [-1.936, 1.372, 5.8], [-3.873, 0.004, 5.799], [-5.806, 1.375, 5.82], [-3.876, 4.109, 7.729], [-7.74, 4.114, 7.749], [-1.933, 2.737, 7.735], [-5.814, 2.749, 7.76], [-3.914, 5.513, 9.634], [-7.692, 5.464, 9.698], [-1.922, 1.326, 9.642], [-5.821, 1.429, 9.737], [-3.931, 4.118, 11.522], [-1.979, 2.817, 11.449], [-7.765, 4.148, 11.687], [-5.82, 2.665, 11.791], [-3.138, 5.208, 13.422], [-0.339, 5.352, 13.763], [-1.904, 1.895, 13.587], [-5.472, 1.153, 13.751], [-7.347, 2.512, 13.868], [-1.919, 3.84, 15.056], [-3.677, 1.29, 15.215], [-6.323, 5.48, 15.563], [-4.382, 3.772, 15.866], [-7.51, 2.971, 16.422], [-1.694, 0.219, 16.933], [-2.62, 2.618, 17.694], [-4.922, 1.088, 17.624], [-5.743, 4.009, 18.327], [-7.536, 1.241, 18.5], [-2.901, 5.418, 19.366], [-0.607, 3.815, 19.319], [-3.824, 2.938, 19.97], [-5.696, 0.221, 20.413], [-1.14, 1.108, 21.01], [-6.562, 2.739, 21.033], [-1.937, 3.965, 21.851], [-3.741, 1.214, 22.056], [-6.844, 5.387, 22.731], [-4.517, 3.862, 22.772]]}}, {"contact_face": "(201)", "contact_strains_percent": [6.2, 0.7], "area_angstrom2": 63.5, "formula": "Al39P39Rh24Sn24", "electron_barrier_eV": 0.75, "hole_barrier_eV": 1.51, "interface_energy_J_per_m2": 1.1, "k_mesh": [6, 2, 1], "largest_force_eV_per_angstrom": 0.071, "relaxation_settled": true, "thickest_mixed_layer_angstrom": 0.0, "contact_atoms": 48, "contact_atoms_over_3.6_angstrom_from_the_semiconductors": 32, "structure_from_the_learned_potential": {"lattice_angstrom": [[0.0, 5.472, 0.0], [-11.608, 0.0, 0.0], [-3.321, 2.715, 38.732]], "species": ["Sn", "Rh", "Sn", "Rh", "Sn", "Rh", "Sn", "Rh", "Sn", "Rh", "Rh", "Sn", "Sn", "Rh", "Rh", "Sn", "Al", "P", "Al", "P", "P", "Al", "P", "P", "Al", "P", "Al", "Al", "Al", "Al", "Al", "P", "P", "P", "Al", "P", "Al", "P", "Al", "P", "Al", "P", "Al", "P", "Al", "P", "Al", "P", "Al", "P", "Al", "P", "Al", "P", "Al", "P", "Al", "P", "Al", "P", "Al", "P", "Al", "P", "Al", "P", "Al", "P", "Al", "P", "Al", "P", "Al", "P", "Al", "P", "P", "P", "P", "Al", "Al", "Al", "Al", "Al", "Al", "P", "P", "P", "P", "Al", "P", "Al", "P", "Al", "Sn", "Rh", "Rh", "Sn", "Sn", "Rh", "Rh", "Sn", "Rh", "Sn", "Rh", "Sn", "Rh", "Sn", "Rh", "Sn", "Sn", "Rh", "Rh", "Sn", "Sn", "Rh", "Rh", "Sn", "Sn", "Rh", "Rh", "Sn", "Sn", "Rh", "Rh", "Sn"], "cartesian_positions_angstrom": [[-3.494, 2.675, -16.356], [-9.219, 1.602, -16.409], [-0.396, 1.842, -16.091], [-6.151, 2.8, -16.181], [-10.192, 4.543, -15.924], [-4.454, 5.536, -15.845], [-7.11, 5.437, -15.681], [-1.355, 4.354, -15.654], [-8.168, 2.607, -14.234], [-2.199, 1.633, -14.08], [-10.795, 2.913, -13.839], [-3.147, 4.585, -13.756], [-4.976, 1.644, -13.722], [-8.949, 5.585, -13.652], [-6.199, 4.191, -13.526], [-11.625, 0.25, -13.359], [-2.03, 2.466, -11.762], [-7.861, 4.423, -11.775], [-9.568, 2.708, -11.651], [-0.083, 3.875, -11.583], [-3.803, 4.061, -11.365], [-5.863, 2.94, -11.425], [-1.867, 1.325, -9.679], [-9.674, 1.358, -9.71], [-11.568, 5.393, -9.693], [-5.82, 1.411, -9.656], [-7.732, 5.51, -9.68], [-3.836, 5.559, -9.585], [-1.914, 2.738, -7.761], [-9.673, 2.717, -7.75], [-5.811, 2.758, -7.699], [-7.746, 4.108, -7.767], [-11.587, 4.094, -7.73], [-3.866, 4.105, -7.721], [0.004, 0.005, -5.796], [-1.928, 1.376, -5.818], [-7.743, -0.007, -5.806], [-9.666, 1.367, -5.811], [-3.859, 0.006, -5.786], [-5.805, 1.359, -5.8], [-9.673, 2.736, -3.869], [0.0, 4.104, -3.869], [-5.804, 2.736, -3.869], [-7.738, 4.104, -3.869], [-1.935, 2.736, -3.869], [-3.869, 4.104, -3.869], [-7.738, 0.0, -1.935], [-9.673, 1.368, -1.935], [-3.869, 0.0, -1.935], [-5.804, 1.368, -1.935], [0.0, 0.0, -1.935], [-1.935, 1.368, -1.935], [-5.804, 2.736, 0.0], [-7.738, 4.104, 0.0], [-1.935, 2.736, 0.0], [-3.869, 4.104, 0.0], [-9.673, 2.736, 0.0], [-11.608, 4.104, 0.0], [-3.869, 0.0, 1.935], [-5.804, 1.368, 1.935], [0.0, 0.0, 1.935], [-1.935, 1.368, 1.935], [-7.738, 0.0, 1.935], [-9.673, 1.368, 1.935], [-1.935, 2.736, 3.869], [-3.869, 4.104, 3.869], [-9.673, 2.736, 3.869], [-11.608, 4.104, 3.869], [-5.804, 2.736, 3.869], [-7.738, 4.104, 3.869], [-0.004, 0.002, 5.799], [-1.941, 1.363, 5.809], [-7.749, 0.003, 5.788], [-9.679, 1.373, 5.816], [-3.865, -0.01, 5.808], [-5.801, 1.356, 5.799], [-7.74, 4.098, 7.719], [-0.021, 4.087, 7.73], [-3.861, 4.1, 7.766], [-5.797, 2.75, 7.702], [-1.935, 2.71, 7.751], [-9.694, 2.732, 7.762], [-7.772, 5.551, 9.582], [-3.874, 5.5, 9.681], [-0.04, 5.382, 9.694], [-5.786, 1.402, 9.659], [-9.741, 1.313, 9.675], [-1.932, 1.348, 9.708], [-7.812, 4.046, 11.353], [-5.746, 2.947, 11.419], [-11.514, 3.86, 11.582], [-2.032, 2.704, 11.648], [-3.743, 4.418, 11.779], [-9.573, 2.447, 11.76], [-11.572, 0.233, 13.362], [-5.383, 4.165, 13.536], [-2.638, 5.555, 13.66], [-8.439, 4.57, 13.75], [-6.61, 1.633, 13.727], [-0.787, 2.899, 13.832], [-9.392, 1.612, 14.077], [-3.411, 2.585, 14.234], [-10.222, 4.34, 15.653], [-4.474, 5.421, 15.688], [-7.131, 5.511, 15.843], [-1.39, 4.52, 15.928], [-5.432, 2.774, 16.184], [-11.187, 1.826, 16.09], [-2.357, 1.582, 16.41], [-8.09, 2.654, 16.355], [-9.107, 5.376, 17.84], [-3.188, 4.298, 17.895], [-0.178, 5.562, 18.072], [-6.037, 4.469, 18.21], [-4.216, 1.777, 18.317], [-10.065, 2.851, 18.418], [-7.076, 1.538, 18.567], [-1.136, 2.67, 18.659], [-2.159, 5.407, 20.077], [-7.824, 4.278, 20.164], [-4.84, 5.585, 20.312], [-10.684, 4.513, 20.418], [-8.867, 1.736, 20.522], [-3.116, 2.824, 20.657], [-0.106, 1.556, 20.839], [-5.798, 2.635, 20.892]]}, "structure_relaxed_in_r2scan": {"lattice_angstrom": [[0.0, 5.472, 0.0], [-11.608, 0.0, 0.0], [-3.27, 2.72, 38.76]], "species": ["Sn", "Rh", "Sn", "Rh", "Sn", "Rh", "Sn", "Rh", "Sn", "Rh", "Rh", "Sn", "Sn", "Rh", "Rh", "Sn", "Al", "P", "Al", "P", "P", "Al", "P", "P", "Al", "P", "Al", "Al", "Al", "Al", "Al", "P", "P", "P", "Al", "P", "Al", "P", "Al", "P", "Al", "P", "Al", "P", "Al", "P", "Al", "P", "Al", "P", "Al", "P", "Al", "P", "Al", "P", "Al", "P", "Al", "P", "Al", "P", "Al", "P", "Al", "P", "Al", "P", "Al", "P", "Al", "P", "Al", "P", "Al", "P", "P", "P", "P", "Al", "Al", "Al", "Al", "Al", "Al", "P", "P", "P", "P", "Al", "P", "Al", "P", "Al", "Sn", "Rh", "Rh", "Sn", "Sn", "Rh", "Rh", "Sn", "Rh", "Sn", "Rh", "Sn", "Rh", "Sn", "Rh", "Sn", "Sn", "Rh", "Rh", "Sn", "Sn", "Rh", "Rh", "Sn", "Sn", "Rh", "Rh", "Sn", "Sn", "Rh", "Rh", "Sn"], "cartesian_positions_angstrom": [[-3.552, 2.673, -16.338], [-9.28, 1.608, -16.412], [-0.47, 1.812, -16.084], [-6.222, 2.797, -16.232], [-10.205, 4.525, -15.94], [-4.459, 5.514, -15.848], [-7.132, 5.457, -15.722], [-1.39, 4.337, -15.67], [-8.212, 2.579, -14.241], [-2.248, 1.622, -14.078], [-10.833, 2.927, -13.829], [-3.174, 4.554, -13.737], [-5.03, 1.622, -13.729], [-8.968, 5.567, -13.655], [-6.256, 4.173, -13.595], [-11.666, 0.243, -13.382], [-1.992, 2.428, -11.754], [-7.814, 4.392, -11.789], [-9.56, 2.74, -11.648], [-0.065, 3.873, -11.556], [-3.712, 4.028, -11.31], [-5.803, 2.999, -11.435], [-1.829, 1.326, -9.653], [-9.648, 1.36, -9.712], [-11.541, 5.394, -9.695], [-5.79, 1.427, -9.676], [-7.696, 5.516, -9.704], [-3.802, 5.566, -9.576], [-1.895, 2.748, -7.762], [-9.651, 2.719, -7.761], [-5.798, 2.759, -7.72], [-7.729, 4.118, -7.772], [-11.565, 4.097, -7.725], [-3.852, 4.109, -7.71], [0.013, 0.008, -5.803], [-1.92, 1.38, -5.813], [-7.732, -0.006, -5.815], [-9.657, 1.371, -5.808], [-3.852, 0.009, -5.791], [-5.797, 1.366, -5.802], [-9.673, 2.736, -3.869], [0.0, 4.104, -3.869], [-5.804, 2.736, -3.869], [-7.738, 4.104, -3.869], [-1.935, 2.736, -3.869], [-3.869, 4.104, -3.869], [-7.738, 0.0, -1.935], [-9.673, 1.368, -1.935], [-3.869, 0.0, -1.935], [-5.804, 1.368, -1.935], [0.0, 0.0, -1.935], [-1.935, 1.368, -1.935], [-5.804, 2.736, 0.0], [-7.738, 4.104, 0.0], [-1.935, 2.736, 0.0], [-3.869, 4.104, 0.0], [-9.673, 2.736, 0.0], [-11.608, 4.104, 0.0], [-3.869, 0.0, 1.935], [-5.804, 1.368, 1.935], [0.0, 0.0, 1.935], [-1.935, 1.368, 1.935], [-7.738, 0.0, 1.935], [-9.673, 1.368, 1.935], [-1.935, 2.736, 3.869], [-3.869, 4.104, 3.869], [-9.673, 2.736, 3.869], [-11.608, 4.104, 3.869], [-5.804, 2.736, 3.869], [-7.738, 4.104, 3.869], [-0.011, 0.006, 5.803], [-1.949, 1.368, 5.807], [-7.754, 0.008, 5.791], [-9.686, 1.378, 5.813], [-3.873, -0.008, 5.815], [-5.808, 1.364, 5.802], [-7.752, 4.106, 7.709], [-0.039, 4.093, 7.724], [-3.875, 4.115, 7.772], [-5.806, 2.756, 7.72], [-1.953, 2.716, 7.76], [-9.708, 2.746, 7.762], [-7.799, 5.563, 9.575], [-3.905, 5.512, 9.705], [-0.06, 5.389, 9.693], [-5.811, 1.424, 9.675], [-9.773, 1.321, 9.651], [-1.953, 1.355, 9.711], [-7.892, 4.021, 11.305], [-5.8, 2.996, 11.433], [-11.531, 3.867, 11.554], [-2.037, 2.741, 11.642], [-3.785, 4.386, 11.788], [-9.607, 2.419, 11.753], [-11.538, 0.231, 13.383], [-5.338, 4.153, 13.596], [-2.628, 5.544, 13.66], [-8.419, 4.543, 13.734], [-6.565, 1.61, 13.728], [-0.761, 2.913, 13.821], [-9.349, 1.612, 14.075], [-3.381, 2.561, 14.237], [-10.208, 4.325, 15.664], [-4.467, 5.442, 15.722], [-7.14, 5.499, 15.847], [-1.393, 4.507, 15.938], [-5.376, 2.781, 16.23], [-11.128, 1.799, 16.081], [-2.317, 1.593, 16.41], [-8.047, 2.659, 16.334], [-9.107, 5.394, 17.858], [-3.188, 4.306, 17.917], [-0.19, 5.562, 18.08], [-6.066, 4.459, 18.228], [-4.163, 1.76, 18.342], [-10.01, 2.839, 18.43], [-7.035, 1.552, 18.557], [-1.1, 2.686, 18.646], [-2.166, 5.422, 20.111], [-7.84, 4.286, 20.199], [-4.864, 5.572, 20.325], [-10.71, 4.497, 20.415], [-8.81, 1.723, 20.527], [-3.076, 2.825, 20.676], [-0.079, 1.57, 20.84], [-5.767, 2.656, 20.898]]}}], "notes_on_the_results": {"notes": ["the search could add or remove atoms at the chemical potentials given, as if from a reservoir, and the interface energy includes what that gained; had the two crystals been their only source, with pure elements left over, the same cells would give 1.16 J/m², or less if those elements reacted in turn"]}, "run_times": ["structure search with the learned potential PET-MAD, 8 runs (83 to 177 atoms): 396 to 1,822 s each on 16 vCPUs (AMD EPYC, Intel Xeon).", "r²SCAN relaxation in our DFT code, 4 runs (84 to 128 atoms): 69 to 149 s each on 16 vCPUs (AMD EPYC, Intel Xeon).", "r²SCAN single point in our DFT code (126 atoms): 309 s on 16 vCPUs (AMD EPYC).", "r²SCAN single point in our DFT code, 3 runs (84 to 128 atoms): 68 to 183 s each on 16 vCPUs (AMD EPYC)."]}